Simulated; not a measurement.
{"formula": "Cd4TeSe3", "space_group": "R3m", "property": "point defect", "of": {"defect": "Se on Cd's site", "site": ["Cd", "3a", 0, 0, 0.4943]}, "method": {"name": "r²SCAN+rVV10 supercell at one k-point, searched from several starting structures in PBEsol, corrected for its size, and set against HSE06's band edges", "program": "VASP 6.6.1, with our DFT code for the band edges and the permittivity, and pydefect 0.10.1 for the correction", "known_error": "This sort of defect wasn't checked systematically, but donors' levels deeper than 0.1 eV were 0.4 eV from measured ones on average, and anion vacancies' 0.6 eV; formation energies were 0.5 eV off for Schottky and Frenkel pairs, nearly all in halides, and a like calculation of neutral oxygen vacancies was 0.8 eV off."}, "notes": ["The remaining notes are on the crystal's structure and ground state.", "The ground state's two gaps alone don't show whether spin–orbit coupling has inverted the bands.", "With spin–orbit coupling a gap in r²SCAN+rVV10 is usually too narrow, unless the bands are inverted, so it needn't be nearer the real one than the gap without."], "caution": "Some of these results are doubtful; see the notes after them.", "structure": {"cell": {"a": 4.388, "c": 42.991}, "sites": [["Cd", "3a", 0, 0, 0], ["Cd", "3a", 0, 0, 0.2419], ["Cd", "3a", 0, 0, 0.4943], ["Cd", "3a", 0, 0, 0.747], ["Te", "3a", 0, 0, 0.3074], ["Se", "3a", 0, 0, 0.0612], ["Se", "3a", 0, 0, 0.5559], ["Se", "3a", 0, 0, 0.8085]], "relaxed_in": "r²SCAN+rVV10", "starting_structure": "a calculated one from the Alexandria database"}, "values": {"host_band_gap_eV": 0.92, "stable_charges": [0], "further_charges_may_be_stable": true, "transition_levels": [], "formation_energy_with_fermi_level_at_valence_band_top_eV": {"+2": 2.91, "+1": 2.44, "0": 2.27, "-1": 3.23, "-2": 4.2}, "formation_energy_with_fermi_level_in_mid_gap_eV": 2.27, "growth_for_these_energies": {"favours_the_defect": "most", "chemical_potentials_from_elements_at_0_K_eV": {"Se": -0.42, "Cd": -1.03}, "in_equilibrium_with": ["the phases into which the crystal would decompose, in its place", "elemental Te", "solid CdSe from the Materials Project"]}, "opposite_growth": {"chemical_potentials_from_elements_at_0_K_eV": {"Se": -1.45, "Cd": 0.0}, "in_equilibrium_with": ["the phases into which the crystal would decompose, in its place", "elemental Cd", "solid CdTe from the Materials Project"], "adds_to_formation_energy_eV": 2.07}}, "ground_state": {"method": "r²SCAN+rVV10", "program": "our DFT code", "energy_above_hull_meV_per_atom": 14, "magnetic_order": "none"}, "notes_on_the_results": {"notes": ["Charges from +4 to −2 were calculated, in a supercell of 56 atoms whose images lie 11.6 Å apart. There, at one mean-value k-point, away from Γ, VASP relaxed 29 defect structures with PBEsol, and then, with r²SCAN+rVV10, the best at each charge that the defect held. A relaxation stops, often at its first step in the second functional, once it is predicted to gain under 4 meV more in the first or 8 meV in the second, and that gain is counted. One that runs out of steps may have up to 50 meV left. The size correction (after Kumagai and Oba) uses a static permittivity of 9.8 to 10.0 by axis, from our DFT code's perturbation theory with r²SCAN. That functional gives this crystal a direct gap of only 0.53 eV, so the permittivity is a rough one, from a coarse k-mesh that avoids the points of high symmetry. Of three sites it is on the one that is lowest at a charge of +4, by 0.43 and 0.47 eV in PBEsol. Its other charges were started only there, and on another site its levels may differ. Of the four sites that Cd has, only three were calculated.", "Aligned by the mean electrostatic potential, HSE06's valence-band top lies 0.22 eV below r²SCAN+rVV10's, and its conduction-band bottom 0.24 eV above r²SCAN+rVV10's, whose gap is 0.46 eV with the supercell's settings. These values leave out spin–orbit coupling, which narrows the ground state's gap by 0.26 eV. Unless it is said below, a deep level stays put while those edges move, so its depth changes by that edge's shift.", "The defect seems to be neutral at every Fermi level, with no level in the gap. No positive state was found to be stable in the gap (though the crossing (+1/0) lies only 0.17 eV inside the valence band). No negative state was found to be stable in the gap (though the crossing (0/−1) lies only 0.04 eV inside the conduction band).", "At a charge of 0, it has 3 Se at 2.53 to 2.62 Å, where Cd had 4 Se at 2.66 Å (of which 1 Se is now 3.53 Å away), and lies 1.0 Å off the site.", "At a charge of −2 it or the atoms near it can rearrange, but the best such structure that was found misses being stable by 0.10 eV where it comes nearest: it has 2 Se at 2.50 to 3.04 Å and 2 Cd at 2.78 Å, where Cd had 4 Se at 2.66 Å (of which 2 Se are now 3.57 to 3.63 Å away), and lies 1.8 Å off the site, and one Se atom has moved 1.3 Å away from the defect's site.", "These energies put the crystal 14 meV per atom above its competing phases of other formulas, which is within the functional's error, so it is taken as level with them, which narrows the chemical potentials' range or fixes them.", "A separate search, for the crystal's doping limits, found this defect lower, with a formation energy at the valence-band top of 1.72 eV at a charge of +2 and 1.62 eV at +1, though perhaps on another site. So a stable charge or a level may be missing or wrong here.", "Places off the site weren't searched at a charge of +4, and so small an ion may lie lower at one. Only the nearest neighbours are listed, so longer bonds may be left out.", "The remaining notes are on the crystal's structure and ground state.", "Another structure of this formula, one from the Materials Project in space group Pmm2, lies 6 meV per atom below the crystal.", "In r²SCAN+rVV10, a gap as narrow as this crystal's is often half the real one, or less."]}, "run_times": {"this_property": ["Our DFT code, r²SCAN single point, 2 runs (8 atoms): 10 s (49 k-points) and 12 s (196 k-points) on 4 vCPUs (AMD EPYC).", "Our DFT code, r²SCAN single point with band energies, 3 runs (8 atoms): from 11 s (100 k-points, bands at 4 k-points) to 22 s (98 k-points, bands at 59 k-points) on 4 vCPUs (AMD EPYC), summing to 45 s.", "Our DFT code, HSE06 single point (8 atoms, 100 k-points): 40 min on 16 vCPUs (AMD EPYC).", "Our DFT code, r²SCAN DFPT permittivity and Born charges with their ground state (8 atoms, 49 k-points): 7.3 min on 4 vCPUs (AMD EPYC).", "Our DFT code, r²SCAN DFPT Γ-point phonons with their ground state (8 atoms, 49 k-points): 9.7 min on 16 vCPUs (AMD EPYC).", "pydefect, finite-size charge corrections, 27 runs: 2 to 3 s each on 4 vCPUs, summing to 61 s.", "Its runs, timed or not, include those on the perfect crystal, and any on an element, but not those behind its hull of competing phases."]}}